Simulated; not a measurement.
{"formula": "Mg2P2O7", "space_group": "C2/m", "property": "point defect", "of": {"defect": "Al on Mg's site"}, "method": {"name": "r²SCAN supercell at one k-point, searched from several starting structures in PBEsol, corrected for its size, and set against HSE06's band edges", "program": "VASP 6.6.1, with our DFT code for the band edges and the permittivity, and pydefect 0.10.1 for the correction", "known_error": "Twenty donors' levels were 0.15 eV from measured ones on average, but the seven deeper than 0.1 eV were 0.4 off and the worst 1.4; formation energies were 0.5 eV off for Schottky and Frenkel pairs, nearly all in halides, and a like calculation of neutral oxygen vacancies was 0.8 eV off."}, "notes": ["Charges from +1 to −1 were calculated, in a supercell of 88 atoms whose images lie 9.8 Å apart. There, at one mean-value k-point, away from Γ, VASP relaxed eleven defect structures with PBEsol, and then, with r²SCAN, the best at each charge that the defect held. A relaxation stops, often at its first step in the second functional, once it is predicted to gain under 4 meV more in the first or 8 meV in the second, and that gain is counted. One that runs out of steps may have up to 50 meV left. The size correction (after Kumagai and Oba) uses a static permittivity of 6.1 to 11.6 by axis.", "Only the nearest neighbours are listed, so longer bonds may be left out.", "The remaining notes are on the crystal's structure and ground state.", "The gap in r²SCAN is typically 20 to 30% too narrow, by our tests."], "caution": "Some of these results are doubtful; see the notes after them.", "values": {"stable_charges": null, "transition_levels": null, "formation_energy_with_fermi_level_at_valence_band_top_eV": null, "formation_energy_with_fermi_level_in_mid_gap_eV": null}, "structure": {"cell": {"a": 6.462, "b": 8.288, "c": 4.507, "beta": 103.66}, "sites": [["Mg", "4g", 0, 0.3121, 0], ["P", "4i", 0.2198, 0, 0.4065], ["O", "2c", 0, 0, 0.5], ["O", "4i", 0.3811, 0, 0.7131], ["O", "8j", 0.2264, 0.1524, 0.2203]], "relaxed_in": "r²SCAN", "starting_structure": "a calculated one from the Materials Project"}, "ground_state": {"method": "r²SCAN", "program": "our DFT code", "energy_above_hull_meV_per_atom": 0, "magnetic_order": "none"}, "notes_on_the_results": {"notes": ["The band edges are HSE06's, by our DFT code, 7.5 eV apart. Aligned by the mean electrostatic potential, HSE06's valence-band top lies 0.88 eV below r²SCAN's, and its conduction-band bottom 0.31 eV above r²SCAN's, whose gap is 6.31 eV with the supercell's settings. Unless it is said below, a deep level stays put while those edges move, so its depth changes by that edge's shift.", "The defect's levels aren't settled, since at a charge of −1 the whole cell rearranged. Started from the same rearrangement, the perfect supercell gains nothing that matters in PBEsol, so the rearrangement is the defect's own, and reaches too far for this cell.", "The study goes on without counting those runs of the defect, so none of the numbers below is settled. As the Fermi level rises through the gap, the defect's charge goes from +1 to 0, then −1. (+1/0) lies 6.68 eV above the valence-band top and 0.82 eV below the conduction-band bottom. (0/−1) lies 7.10 eV above the valence-band top and 0.39 eV below the conduction-band bottom. A missing state could only deepen the donor level.", "At a charge of +1, it has 6 O at 1.88 to 2.03 Å, where Mg had 6 O at 2.05 to 2.24 Å. At a charge of 0, with one unpaired electron and 49% of the atoms' spin on one Al, it has 5 O at 1.88 to 2.08 Å, where Mg had 6 O at 2.05 to 2.24 Å (of which 1 O is now 3.24 Å away), and 3 O atoms have moved 0.7 to 0.9 Å off their sites. At a charge of −1, it has 4 O at 2.13 to 2.44 Å, where Mg had 6 O at 2.05 to 2.24 Å (of which 2 O are now 2.75 to 2.86 Å away).", "Formation energy, not settled: 0.83 eV with the Fermi level in mid-gap (−2.92 eV at the valence-band top and 3.37 eV at the conduction-band bottom), under the conditions of growth that favour the defect most, with chemical potentials, counted from the elements at 0 K, of −3.47 eV for Al and −3.25 eV for Mg, in equilibrium with elemental P, solid Mg₃(PO₄)₂ from the Materials Project and solid AlPO₄ from the Materials Project. Where the energy is below zero, the defect would form until it had moved the Fermi level.", "At a charge of 0 the defect can capture a hole from the valence-band top, which frees 6.68 eV. Its luminescence isn't settled, since its levels aren't, so these numbers are only for information. The atoms then move, by 8.9 amu^½ Å in mass-weighted distance, and give 2.31 eV to phonons, so the emission peaks at 4.38 eV. Of that relaxation, 0.51 eV is the correction for the cell's size, mostly for the ions' polarisation beyond it. The motion and its forces are only those within the cell. By the forces that set off that motion, the phonons' mean energy is 62 meV, and so the Huang–Rhys factor is 37. That makes the band 0.89 eV wide at half its height in the cold, and 0.98 eV at 300 K. The two states' parabolas cross 2.1 eV up, which is the classical barrier to capture without light. Any error in HSE06's gap passes into these energies.", "At a charge of −1 at least one starting structure didn't settle, or rearranged the whole cell, and is left out.", "These further numbers aren't settled. Another state at a charge of −1 isn't counted, since the whole cell rearranged. If it is counted, then by r²SCAN's own states, at +1, 0 and −1, (+1/−1) lies 1.99 eV below the conduction-band bottom.", "Another form of this crystal is 4 meV per atom lower, so this one may be unstable to a distortion that this supercell can't hold."]}, "run_times": {"this_property": ["Our DFT code, r²SCAN single point (11 atoms, 80 k-points): 5 s on 4 vCPUs (AMD EPYC).", "Our DFT code, HSE06 single point with band energies (11 atoms, 48 k-points, bands at 2 k-points): 16 s on 16 vCPUs (AMD EPYC).", "Our DFT code, r²SCAN single point with band energies (11 atoms, 192 k-points, bands at 4 k-points): 6 s on 4 vCPUs (AMD EPYC).", "Our DFT code, r²SCAN DFPT Γ-point phonons, permittivity and Born charges with their ground state (11 atoms, 80 k-points, further k-points of its own for the field's response): 13 s on 16 vCPUs (AMD EPYC).", "pydefect, finite-size charge corrections, 15 runs: 2 to 3 s each on 4 vCPUs (AMD EPYC), summing to 38 s.", "Its runs, timed or not, include those on the perfect crystal, and any on an element, but not those behind its hull of competing phases."]}}